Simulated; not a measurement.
{"kind": "a ferroelectric domain wall in a random alloy", "material": "Al₀.₅₀₀Sc₀.₂₅₀Y₀.₂₅₀N", "phase": "wurtzite (P6₃mc), whose non-polar parent has flat hexagonal layers. That phase is assumed, and needn't be the stable one, nor switch in practice", "condition": "on its own relaxed lattice", "wall": "180° wall on (11-20), the armchair inversion boundary", "method": "Plane-wave PAW DFT at 0 K, with no applied field and no zero-point energy, in the DFT code, whose builds are named with the runs below. The main method is r²SCAN+rVV10, on whose forces the structures were relaxed. The periodic cell has 240 sites and two walls, and is 26 Å long. It holds one random arrangement (number 1), with the guests spread evenly over the planes, and its lattice is the single domain's, relaxed in the host's shape. The wall's energy is the mean of four walls, from two cells in which the domains have changed places, so that the alloy's local preference for either domain cancels. One wall was then put at four places, 1.7 Å apart, which climbing elastic bands join, with the wall held flat, so that all the rows of atoms in one plane reverse together. A wall that moves row by row meets lower barriers. The learned potential PET-MAD proposed starts and steps. It relaxed 6 shaken copies of each single domain, 11 of each place of the wall and several starting paths for each band, and DFT tried the lowest. A copy of a single domain in which a row had reversed wasn't counted, though in a rich alloy one can be lower. The values in r²SCAN, PBEsol, LDA and HSE06 are single points on the main method's structures, stretched as each one's lattice of the pure host is, which tend to agree better than separate relaxations would. In a rich alloy the pure host's stretch leaves the other methods under stress. The DFT code's energies are on a shifted 2×2×1 k-mesh, at a cutoff of 540 eV (510 in HSE06). Its search for lower electronic states was on for each of those points, which were closed shells, without spin.", "numerical_checks": "One arrangement in a small cell is only a sample. Along one series of AlScN the wall's energy strayed from a smooth trend by up to about 20%. Barriers hold only for the cell that is named, since in AlN eight lone defects' effects on one changed by 100% of their mean size, on average, in a cell of twice the area.", "series": ["The 180° wall on (11-20), the armchair inversion boundary, in AlN alloyed with Sc and Y in the ratio 1:1, in arrangement 1, changing the share of its Al that is replaced", "The 180° wall on (11-20), the armchair inversion boundary, in AlN with about 50% of its Al replaced, in arrangement 1, changing the guests"], "lab_check": "No measured barrier or binding energy was found, nor any directly measured wall energy, so those are unchecked. The main method met five of six marks on walls' structure and gap, which were set beforehand. At GaN's (10-10) wall one domain's Ga layers lie 7.5 pm along c from the other's N layers, against a measured 8 ± 1 (7% less), and the wall expands by 4.7 pm, against 0 ± 4, which is the miss (1.7% of the planes' spacing; Labat et al., doi:10.1021/acsnano.5b03857). That plane is lower than (11-20), as is seen. The gap there is unchanged within 0.4%, where luminescence suggests a fall of 0.55% (arXiv:1607.04036). That met its mark only barely, so small changes of a gap shouldn't be trusted. In GaN with 31% Sc, the steps between facing columns are 2% larger for the metals, and 15% smaller for N, than those imaged in a film that its authors modelled at that share (arXiv:2312.08645).", "wall_energy_mJ_per_m2": {"r²SCAN+rVV10": 171, "r²SCAN": 166, "PBEsol": 158, "LDA": 166, "HSE06": 160}, "mean_barrier_of_the_three_steps_in_both_directions_mJ_per_m2": {"r²SCAN+rVV10": 127, "r²SCAN": 128, "PBEsol": 111, "LDA": 116, "HSE06": 126}, "agreement": "The methods agree on the sign of the wall's energy, and span 8% of the largest value. The methods agree on the sign of the mean barrier to one step of the wall, and span 13% of the largest value.", "frame": "The wall lies in the xy plane, with the domain A above it and B below, and a step moves it upwards, so that B grows. From the non-polar parent, A's cations are shifted against its anions towards +x, and B's towards −x, and at a 90° wall both towards +z as well. A row is a line of atoms along x.", "steps": [{"band": 1, "cations_in_the_rows_that_reverse": {"Al": 4, "Sc": 2}, "barrier_upwards_and_downwards_eV": {"r²SCAN+rVV10": [0.76, 0.986], "r²SCAN": [0.783, 0.993], "PBEsol": [0.702, 0.881], "LDA": [0.692, 0.885], "HSE06": [0.779, 0.984]}}, {"band": 2, "cations_in_the_rows_that_reverse": {"Sc": 2, "Al": 4}, "barrier_upwards_and_downwards_eV": {"r²SCAN+rVV10": [1.188, 1.035], "r²SCAN": [1.202, 1.054], "PBEsol": [1.001, 0.934], "LDA": [1.04, 0.957], "HSE06": [1.169, 1.036]}}, {"band": 3, "cations_in_the_rows_that_reverse": {"Al": 4, "Sc": 2, "Y": 2}, "barrier_upwards_and_downwards_eV": {"r²SCAN+rVV10": [0.657, 1.068], "r²SCAN": [0.679, 1.078], "PBEsol": [0.608, 0.904], "LDA": [0.624, 0.952], "HSE06": [0.665, 1.034]}}], "in_r²SCAN+rVV10": {"lattice_Å": {"a": 3.421, "c": 5.069}, "shift_between_the_domains_as_a_share_of_the_pure_host's": 0.81, "wall's_area_in_the_cell_Å2": 120.1, "pure_host's_wall_energy_mJ_per_m2": 299, "bonds_and_charges": {"about": "An ion's neighbours are the counter-ions within 1.27 times the mean of its three shortest bonds.", "in_a_single_domain": {"Al": {"ions_by_number_of_neighbours": {"4": 60}, "shortest_mean_longest_bond_Å": [1.847, 1.934, 2.084], "least_and_most_Bader_charge": [2.46, 2.49]}, "N": {"least_and_most_Bader_charge": [-2.48, -1.8]}, "Sc": {"ions_by_number_of_neighbours": {"4": 26, "5": 4}, "shortest_mean_longest_bond_Å": [1.984, 2.114, 2.609], "least_and_most_Bader_charge": [1.84, 1.9]}, "Y": {"ions_by_number_of_neighbours": {"4": 16, "5": 14}, "shortest_mean_longest_bond_Å": [2.14, 2.284, 2.82], "least_and_most_Bader_charge": [1.94, 2.01]}}, "within_2.9_Å_of_the_walls": {"Al": {"ions_by_number_of_neighbours": {"4": 32}, "shortest_mean_longest_bond_Å": [1.834, 1.933, 2.098], "least_and_most_Bader_charge": [2.46, 2.49]}, "N": {"least_and_most_Bader_charge": [-2.48, -1.86]}, "Sc": {"ions_by_number_of_neighbours": {"4": 13, "5": 3}, "shortest_mean_longest_bond_Å": [1.98, 2.126, 2.62], "least_and_most_Bader_charge": [1.85, 1.91]}, "Y": {"ions_by_number_of_neighbours": {"4": 3, "5": 13}, "shortest_mean_longest_bond_Å": [2.128, 2.314, 2.793], "least_and_most_Bader_charge": [1.94, 2.02]}}}}, "gap_on_the_k-mesh,_which_misses_Γ,_in_a_single_domain_and_with_the_walls_eV": {"r²SCAN+rVV10": [3.22, 3.14], "HSE06": [4.05, 3.97]}, "structure_in_r²SCAN+rVV10": {"about": "The atoms within 2.9 Å of the plane where the domains were joined, in Å.", "cell": [[10.138, 0.0, 0.0], [0.0, 11.849, 0.0], [-0.036, 2.886, 25.694]], "atoms": ["Sc -0.202 4.897 -2.551", "Al 2.309 6.772 -2.526", "N 0.426 6.849 -2.697", "N 2.846 4.948 -2.319", "Y -0.102 10.929 -2.755", "Al 2.252 1.101 -2.502", "N 0.361 1.287 -2.567", "N 2.579 11.038 -2.747", "Sc 4.963 4.956 -2.497", "Al 7.409 6.835 -2.453", "N 5.521 7.015 -2.264", "N 7.826 4.999 -2.455", "Y 4.954 10.950 -2.718", "Al 7.409 1.003 -2.711", "N 5.561 1.161 -2.729", "N 7.666 10.911 -2.810", "Al -0.264 2.066 -0.929", "Al 2.365 3.863 -0.821", "N 0.466 3.790 -0.940", "N 2.842 1.980 -0.840", "Sc 0.056 7.817 -0.857", "Y 2.527 9.891 -0.822", "N 0.106 9.894 -0.838", "N 2.670 7.635 -0.891", "Sc 4.969 1.962 -0.939", "Al 7.402 3.954 -0.931", "N 5.509 3.898 -0.867", "N 7.923 2.086 -1.139", "Al 4.683 7.864 -0.811", "Y 7.481 9.634 -0.986", "N 5.021 9.752 -0.712", "N 8.122 7.558 -0.923", "Sc 0.199 10.990 0.909", "Al 2.931 1.020 0.848", "N -0.252 1.220 0.887", "N 2.280 11.139 0.967", "Y 0.268 4.825 0.988", "Al 2.840 6.872 0.848", "N -0.152 6.973 1.035", "N 2.674 4.850 0.976", "Al 5.418 10.802 0.867", "Sc 7.760 1.022 0.794", "N 4.893 0.761 0.816", "N 7.358 10.924 0.738", "Y 5.286 5.041 0.976", "Al 8.110 6.778 0.766", "N 4.703 7.158 0.895", "N 7.743 4.886 0.718", "Al 0.415 7.933 2.508", "Sc 2.861 9.990 2.557", "N -0.137 9.755 2.588", "N 2.288 7.982 2.286", "Al 0.439 1.876 2.604", "Al 3.003 3.771 2.642", "N -0.098 3.631 2.780", "N 2.473 1.907 2.531", "Al 5.423 7.876 2.433", "Y 7.738 9.833 2.573", "N 5.123 9.888 2.618", "N 7.280 7.688 2.193", "Sc 5.223 1.682 2.690", "Y 7.833 3.627 2.617", "N 4.944 3.749 2.787", "N 7.257 1.491 2.775"]}, "run_times": ["r²SCAN+rVV10 relaxation of the unit cell, with starts or steps proposed by the learned potential PET-MAD, and its Berry phases (4 atoms): 26 s on 8 vCPUs (AMD EPYC).", "r²SCAN+rVV10 relaxations and elastic bands of a clean wall in the DFT code, with starts or steps proposed by the learned potential PET-MAD (60 atoms): 322 s on 8 vCPUs (AMD EPYC).", "r²SCAN+rVV10 single points, with a search for lower electronic states (60 atoms): 61 s on 8 vCPUs (AMD EPYC).", "r²SCAN+rVV10 relaxations of the alloy's two single domains, in the DFT code, with starts or steps proposed by the learned potential PET-MAD (240 atoms): 841 s on 16 vCPUs (Intel Xeon 6975P-C).", "r²SCAN+rVV10 relaxations of the alloy with the wall at one place, in the DFT code, with starts or steps proposed by the learned potential PET-MAD, 5 runs (240 atoms): 391 to 596 s each on 16 vCPUs (AMD EPYC, Intel Xeon).", "r²SCAN+rVV10 elastic bands of one step of the wall, in the DFT code, with starts or steps proposed by the learned potential PET-MAD, 3 runs (240 atoms): 1,488 to 2,899 s each on 16 vCPUs (Intel Xeon).", "r²SCAN+rVV10 elastic band in the DFT code, repeated with more images, with starts or steps proposed by the learned potential PET-MAD (240 atoms): 1,575 s on 16 vCPUs (Intel Xeon).", "r²SCAN+rVV10 single points, with a search for lower electronic states (240 atoms): 5,290 s on 16 vCPUs (Intel Xeon).", "r²SCAN relaxation of the unit cell, with starts or steps proposed by the learned potential PET-MAD, and its Berry phases (4 atoms): 22 s on 8 vCPUs (AMD EPYC).", "r²SCAN single points, with a search for lower electronic states (240 atoms): 4,601 s on 16 vCPUs (AMD EPYC 9755).", "PBEsol relaxation of the unit cell, with starts or steps proposed by the learned potential PET-MAD, and its Berry phases (4 atoms): 20 s on 8 vCPUs (AMD EPYC).", "PBEsol single points, with a search for lower electronic states (240 atoms): 604 s on 16 vCPUs (AMD EPYC).", "LDA relaxation of the unit cell, with starts or steps proposed by the learned potential PET-MAD, and its Berry phases (4 atoms): 17 s on 8 vCPUs (AMD EPYC).", "LDA single points, with a search for lower electronic states (240 atoms): 1,062 s on 16 vCPUs (Intel Xeon).", "HSE06 relaxation of the unit cell, with starts or steps proposed by the learned potential PET-MAD (4 atoms): 19 s on 8 vCPUs (AMD EPYC).", "HSE06 single points, with a search for lower electronic states (240 atoms): 17,960 s on 32 vCPUs (Intel Xeon)."]}